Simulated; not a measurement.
{"formula": "Al2(SeO4)3", "space_group": "R-3", "property": "orbital make-up of the electronic states", "method": {"name": "r²SCAN, with Löwdin's projections of the states", "program": "our DFT code", "known_error": "In our tests on 61 crystals, our DFT code and VASP agreed within 0.05 eV on a centre and 1 point on a share nine times in ten, but another choice of orbitals often changes a share by 10 to 60% of itself, and typically moves a centre by 0.1 eV, or by 0.3 for an early metal's d and 0.7 for a metal's p."}, "notes": ["Our DFT code projects the states on free atoms' orbitals, made orthogonal by Löwdin's method, and our own script averages over energy, so counts and shares are approximate.", "A shell's centre is the mean energy of the middle 80% of its filled states, over all its element's atoms, and its marks are the means around their 10% and 90% points. Its count includes its share of the bonds, so a formally empty shell has one too.", "Energies are from the valence-band top, and states are counted down to −12 eV. A shell may have gaps between its marks, so its centre is a mean and needn't be a level. Weight in a distant band can pull a mark far out, and the centre too.", "The shares of the highest filled and the lowest empty state are means over any states that are degenerate with them. Those within 0.3 eV can differ, since a flatter band nearby can outweigh that state.", "These states are calculated without spin–orbit coupling, which would split Se 4p.", "The remaining notes are on the crystal's structure and ground state.", "The gap in r²SCAN is typically 20 to 30% too narrow, by our tests."], "caution": "Some of these results are doubtful; see the notes after them.", "values": {"filled_shells": {"Al 3p": {"electrons_per_atom": 0.7, "centre_eV": -5.54, "lower_mark_eV": -10.0, "upper_mark_eV": -2.0}, "Se 4p": {"electrons_per_atom": 1.4, "centre_eV": -5.67, "lower_mark_eV": -7.0, "upper_mark_eV": -2.8}, "O 2p": {"electrons_per_atom": 4.9, "centre_eV": -2.35, "lower_mark_eV": -6.7, "upper_mark_eV": -0.4}}, "shares_within_0.3_eV_of_the_valence_band_top_percent": {"O 2p": 98, "the rest": 2}, "shares_within_0.3_eV_of_the_conduction_band_bottom_percent": {"O 2p": 34, "Al 3p": 2, "the rest": 63}, "shares_of_the_highest_filled_state_percent": {"O 2p": 98, "the rest": 1}, "shares_of_the_lowest_empty_state_percent": {"O 2p": 32, "the rest": 67}}, "structure": {"cell": {"a": 8.309, "c": 22.288}, "sites": [["Al", "6c", 0, 0, 0.1422], ["Al", "6c", 0, 0, 0.3514], ["Se", "18f", 0.0024, 0.2871, 0.7489], ["O", "18f", 0.0151, 0.8164, 0.1872], ["O", "18f", 0.0343, 0.1914, 0.0886], ["O", "18f", 0.0895, 0.2149, 0.3998], ["O", "18f", 0.0928, 0.2156, 0.6969]], "relaxed_in": "r²SCAN", "starting_structure": "a calculated one from the Materials Project"}, "ground_state": {"method": "r²SCAN", "program": "our DFT code", "energy_above_hull_meV_per_atom": 0, "magnetic_order": "none"}, "notes_on_the_results": {"notes": ["What a shell has below the lowest energy that is counted, as in the 2s bands of N, O and F, is left out, so its count can be short. That limit may run through a band here, so the marks and centres of Al 3p may depend on it.", "The rest of the states lies in shells that aren't named, such as most elements' outer s, or in no orbital, as between the atoms. At the conduction-band bottom it is so large that the named shells are a poor description.", "The remaining notes are on the crystal's structure and ground state.", "Learned potentials relaxed some other structures of this formula and put them higher, and DFT didn't calculate them, so one may still be lower."]}, "run_times": {"this_property": ["Our DFT code, r²SCAN single point with density of states (34 atoms, 4×4×4 k-mesh, 8×8×8 k-mesh for the density of states): 54 s on 16 vCPUs (AMD EPYC)."]}}